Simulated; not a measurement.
{"formula": "ScZrGa4", "space_group": "Imm2", "property": "electric field gradients and quadrupole couplings", "method": {"name": "r²SCAN", "program": "dft", "known_error": "In our tests on 74 crystals, 83 quadrupole couplings of various elements lay typically 10% from the measured ones, and within 25% four times in five, though small ones can be far off."}, "notes": ["The gradients are for atoms at rest. Vzz is the tensor's principal value of largest size. A coupling is the size of eQVzz/h, for the isotope's tabulated quadrupole moment Q (Stone, IAEA, INDC(NDS)-0833, 2021). A site's number counts its element's sites in the structure's order."], "caution": "Some of these results are doubtful; see the notes after them.", "structure": {"cell": {"a": 4.013, "b": 6.618, "c": 7.917}, "sites": [["Sc", "2a", 0, 0, 0], ["Zr", "2b", 0, 0.5, 0.1352], ["Ga", "4d", 0, 0.2045, 0.4146], ["Ga", "4d", 0, 0.3018, 0.7266]], "relaxed_in": "r²SCAN", "starting_structure": "a guess, made by putting other elements into another crystal's structure, and relaxing or resizing it with learned potentials"}, "values": {"sites": {"Sc": {"Vzz_1e21_V_per_m2": -1.49, "asymmetry": 0.2, "isotope": "45Sc", "quadrupole_coupling_size_MHz": 7.92, "highest_NQR_line_MHz": 1.69}, "Zr": {"Vzz_1e21_V_per_m2": -3.84, "asymmetry": 0.35, "isotope": "91Zr", "quadrupole_coupling_size_MHz": 16.3, "highest_NQR_line_MHz": 4.79}, "Ga1": {"Vzz_1e21_V_per_m2": 6.07, "asymmetry": 0.01, "Vzz_axis": "at 62° to its shortest bond (to Ga)", "isotope": "69Ga", "quadrupole_coupling_size_MHz": 25.1, "highest_NQR_line_MHz": 12.6}, "Ga2": {"Vzz_1e21_V_per_m2": 4.51, "asymmetry": 0.24, "Vzz_axis": "at 58° to its shortest bond (to Ga)", "isotope": "69Ga", "quadrupole_coupling_size_MHz": 18.6, "highest_NQR_line_MHz": 9.4}}}, "ground_state": {"method": "r²SCAN", "program": "dft", "energy_above_hull_meV_per_atom": 1, "magnetic_order": "none"}, "notes_on_the_results": {"notes": ["By Löwdin's projections, Ga1's p orbital along the axis of Vzz holds 0.70 electrons, and the two across it 0.83 each on average; Ga2's p orbital along the axis of Vzz holds 0.72 electrons, and the two across it 0.82 each on average. These counts move charge from anions to cations, so they compare only between sites with like neighbours, and to about 0.03 electron. In our tests an imbalance of under 0.2 electron followed the gradient poorly.", "At Sc and Zr, a coarser mesh of k-points may change the gradient by up to a quarter, or by 0.04 × 10²¹ V/m² where it is small."]}, "run_times": {"this_property": ["r²SCAN single point with electric field gradients (6 atoms, 4,800 k-points): 42 s on 16 vCPUs (AMD EPYC).", "r²SCAN single point with electric field gradients (6 atoms, 1,728 k-points): 52 s on 4 vCPUs (AMD EPYC).", "r²SCAN single point (6 atoms, 864 k-points): 35 s on 4 vCPUs (AMD EPYC).", "Together these used 17 vCPU-minutes."]}}